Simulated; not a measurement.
{"formula": "CuAu3Te2", "space_group": "R-3m", "property": "Bader charges", "method": {"name": "r²SCAN+rVV10, with Bader's analysis of the density", "program": "our DFT code", "known_error": "In our tests on over 100 crystals, our DFT code's and VASP's mean charges of an element differed by 0.01 e in the median, and by about 0.3 e at most, in perchlorates, where our DFT code's match a calculation with all the electrons."}, "notes": ["A Bader charge is not an oxidation state: in a salt it's usually smaller, and in an alloy it also counts how the atoms share the space.", "Our own script averages the atoms' charges, and gives any maximum of the density on a bond between two like atoms of a non-metal or metalloid to those atoms.", "The values leave out spin–orbit coupling.", "The remaining notes are on the crystal's structure and ground state.", "r²SCAN+rVV10 puts Cu's and Ag's filled d levels too high, so such a compound's gap is typically 0.6 to 1.1 eV too narrow, and can close.", "With spin–orbit coupling a gap in r²SCAN+rVV10 is usually too narrow, so it needn't be nearer the real one than the gap without."], "structure": {"cell": {"a": 7.945, "c": 8.833}, "sites": [["Cu", "3a", 0, 0, 0], ["Au", "9d", 0.5, 0, 0.5], ["Te", "6c", 0, 0, 0.3023]], "relaxed_in": "r²SCAN+rVV10", "starting_structure": "a calculated one from the Open Quantum Materials Database"}, "values": {"mean_charges_e": {"Cu": 0.35, "Au": -0.25, "Te": 0.21}, "mean_basin_volumes_Å3": {"Cu": 12.9, "Au": 28.4, "Te": 31.4}}, "ground_state": {"method": "r²SCAN+rVV10", "program": "our DFT code", "energy_above_hull_meV_per_atom": 88, "magnetic_order": "none"}, "run_times": {"this_property": ["Our DFT code, r²SCAN+rVV10 single point with Bader charges (6 atoms, 250 k-points): 16 s on 4 vCPUs (AMD EPYC)."]}}